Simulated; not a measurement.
{"formula": "YHfZr2N4", "space_group": "R3m", "property": "Bader charges", "method": {"name": "r²SCAN, with Bader's analysis of the density", "program": "our DFT code", "known_error": "In our tests on over 100 crystals, our DFT code's and VASP's mean charges of an element differed by 0.01 e in the median, and by about 0.3 e at most, in perchlorates, where our DFT code's match a calculation with all the electrons."}, "notes": ["Sites are numbered by element in the order of the structure's list, and are given only where an element's atoms differ by 0.05 e or more.", "A Bader charge is not an oxidation state: in a salt it's usually smaller, and in an alloy it also counts how the atoms share the space.", "Our own script averages the atoms' charges, and gives any maximum of the density on a bond between two like atoms of a non-metal or metalloid to those atoms.", "Electrons between the atoms, as in an electride, count as an atom's unless the density has a maximum there.", "The values leave out spin–orbit coupling."], "values": {"mean_charges_e": {"Y": 1.8, "Hf": 2.16, "Zr": 1.99, "N": -1.98}, "charges_of_unlike_sites_e": {"Zr1": 1.94, "Zr2": 2.04}, "mean_basin_volumes_Å3": {"Y": 12.7, "Hf": 11.1, "Zr": 11.6, "N": 13.2}}, "structure": {"cell": {"a": 3.272, "c": 32.263}, "sites": [["Y", "3a", 0, 0, 0], ["Hf", "3a", 0, 0, 0.2478], ["Zr", "3a", 0, 0, 0.4999], ["Zr", "3a", 0, 0, 0.7521], ["N", "3a", 0, 0, 0.1259], ["N", "3a", 0, 0, 0.3788], ["N", "3a", 0, 0, 0.6194], ["N", "3a", 0, 0, 0.8757]], "relaxed_in": "r²SCAN", "starting_structure": "a calculated one, made by putting other elements into a structure from the Materials Project or the Crystallography Open Database and relaxing it with the learned potential PET-OMat"}, "ground_state": {"method": "r²SCAN", "program": "our DFT code", "energy_above_hull_meV_per_atom": 25, "magnetic_order": "none"}, "run_times": {"this_property": ["Our DFT code, r²SCAN single point with Bader charges (8 atoms, 1,024 k-points): 21 s on 4 vCPUs (AMD EPYC)."]}}